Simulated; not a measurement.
{"formula": "BaSrBiMgO6", "space_group": "F-43m", "property": "optical response and colour of a metal", "method": {"name": "r²SCAN", "program": "dft", "known_error": "In our tests on 21 metals, its reflectance near 633 nm missed the measured one by 4 percentage points in the median, but by 19 to 28 in copper, TiN and AuAl₂, and in an earlier test by 38 in VN."}, "notes": ["The spectrum is that of independent particles, without local fields or spin–orbit coupling. The free electrons' damping isn't calculated, but taken as 0.1 eV. The transitions between bands are smeared by 0.1 eV, and their lifetimes, which would smooth peaks and dips, are left out.", "A reflectance is a flat surface's at normal incidence, and the colour is that of its mirror reflection in daylight. They and ε are means over polarisations. The film is free-standing and has that mean ε, and the sunlight is AM1.5G. The sphere is far smaller than the wavelength, and a value for a range is a mean over photon energy.", "These are the figures of the magnetic order that is given, and can change much with that order. The plasma energy and colour can be far off if the moments are false.", "The lowest plasmon is taken as the first energy at which ε₁ rises through zero with an ε₂ under 2, or under 5 if that zero is sharp. The strongest peak of energy loss can lie far higher.", "The remaining notes are on the crystal's structure and ground state.", "r²SCAN can give a metal moments that are too large, or that the real one lacks, and can choose the wrong order."], "caution": "The crystal's structure or ground state is in some doubt; see the notes after the results.", "values": {"unscreened_plasma_energy_of_free_electrons_eV": 1.53, "lowest_plasmon_eV": 1.32, "interband_onset_eV": null, "width_of_clear_window_above_plasmon_eV": 1.94, "reflectance_percent": {"450 nm": 11, "550 nm": 7, "633 nm": 5, "650 nm": 4}, "permittivity_at_633_nm": {"ε1": 2.4, "ε2": 0.21}, "interband_ε2": {"0.5 eV": 11, "0.75 eV": 3.2, "1 eV": 2.3, "1.25 eV": 0.91, "1.5 eV": 0.41, "2 eV": 0.15, "3 eV": 0.81, "5 eV": 1.1}, "colour_CIELAB": {"L*": 32, "a*": -4, "b*": -12, "C*": 13}, "sunlight_absorbed_by_an_opaque_piece_percent": 80, "daylight_through_a_10_nm_film_percent": 97, "absorption_of_a_small_sphere_in_water_um2_per_um3": {"400 to 700 nm": 1.9, "700 to 1350 nm": 14}, "mean_interband_ε2_from_800_to_2500_nm": 2.6}, "structure": {"cell": {"a": 8.257}, "sites": [["Ba", "4a", 0, 0, 0], ["Sr", "4b", 0.5, 0.5, 0.5], ["Bi", "4c", 0.25, 0.25, 0.25], ["Mg", "4d", 0.75, 0.75, 0.75], ["O", "24g", 0.5012, 0.25, 0.25]], "relaxed_in": "r²SCAN", "starting_structure": "a calculated one from the Alexandria database"}, "ground_state": {"method": "r²SCAN", "program": "dft", "energy_above_hull_meV_per_atom": 94, "magnetic_order": "ferromagnetic"}, "notes_on_the_results": {"notes": ["With the transitions between bands, the lowest plasmon lies at 1.32 eV, where the mean ε₁ rises through zero and ε₂, with the free electrons' part, is 0.75.", "Up to 8 eV, the mean ε₂ of the transitions between bands has a local peak of 1.7 at 4.3 eV. It is already over 1 at 0.3 eV, the lowest energy that is looked at, so no onset is given. But it falls under 1 higher up. Counting only energies below 5 eV, it stays there longest from 1.23 eV, and that stretch ends at 3.26 eV. It stays under 1 from the plasmon up to 3.26 eV, which is a clear window of 1.94 eV.", "Between 0.5 and 5 eV, a small sphere of it in water absorbs with its most prominent peak at 0.91 eV, where its cross-section for each volume is 34 μm² per μm³ and ε is −3.0 + 2.8i. The sphere's plasmon needs ε₁ near −3.5 and a small ε₂.", "The remaining notes are on the crystal's structure and ground state.", "The crystal's carriers and moments are those of holes in its anions' p bands. A functional without exact exchange spreads such holes too far, and so can a hybrid on the same symmetric structure. A real crystal would probably trap them, on single anions or in bonds between two, and not be a magnetic metal."]}, "run_times": {"this_property": ["r²SCAN single point with independent-particle optics (10 atoms, 9×9×9 k-mesh, 95 bands, k·p interpolation between the k-points, spin-polarised): 82 s on 4 vCPUs (Intel Xeon)."]}}